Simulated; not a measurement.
{"material": "amorphous Zr₅₇W₂₂Si₂₁", "family": "amorphous metals", "design": {"base": "Zr", "second": "W", "second_percent": 22, "third": "Si", "third_percent": 21, "fourth": null, "fourth_percent": 0}, "nominal_atomic_percent": {"Si": 21.0, "W": 22.0, "Zr": 57.0}, "method": "One cell of this glass, which learned potentials quenched from the melt and DFT then relaxed. One cell's values scatter about the glass's. So fast a quench leaves more disorder than a real glass has, and the composition may really crystallise or unmix. VASP then calculated the cells in r²SCAN at one k-point, without spin. A cell counts as relaxed if no force is over 0.15 eV/Å. For the moduli, our DFT code relaxed the atoms of this cell further, to a tolerance of 0.01 eV/Å, in r²SCAN at one k-point, at VASP's volume and with spin treated as in VASP. No atom moved by more than 0.05 Å. Our DFT code then relaxed the atoms again under each of six strains, at ±1%. A cell gives no moduli if an atom then moves by over 0.15 Å. One k-point is coarse for a metal, so a finer mesh could move the moduli either way. The moduli are Voigt's averages, an upper bound. Neighbours are counted within the mean of their solid-angle shells, and their means are over the atoms. The mean bond length averages each kind of bond's median. The formation energy is from the elements' crystals and molecules, whose runs had their own cutoff and k-meshes, with no correction.", "check_against_measurements": {"summary": "Against measurements on amorphous metals, this method's mean error, and its root-mean-square error in a change, were: density 3% high and 9% (31 cases); Young's modulus 9% low and 17% (58 cases, and 2 with no value). Over amorphous materials of all sorts, they were 1% high and 2% for 50 bond lengths, and 1% high and 13% for 53 coordination numbers. No formation energy or thermal conductivity was compared. Magnetisations were compared almost only for alloys rich in Fe, Co and Ni. The spins start parallel, so a dilute alloy can keep a moment here and really be no ferromagnet, as Co₄₅Y₅₅ did, with 0.12 T. Moduli for which DFT relaxed the atoms under strain, as here, weren't compared with measurements. In those that were, a learned potential proposed how the atoms shift, which relaxes them less fully, and so gives stiffer values. So this record's method is probably further below measured moduli, on average, than that comparison shows.", "properties": {"density": {"bar": "missed, with an error in a change of 9%, against a bar of 5.5% and 80% for predicting no change", "least_change_taken_as_resolved": "10%"}, "Young's modulus": {"bar": "unchecked", "least_change_taken_as_resolved": "22%"}}}, "atoms_in_the_cell": {"Si": 21, "W": 22, "Zr": 57}, "density_g_per_cm3": 8.315, "youngs_modulus_gpa": 101.322, "mean_coordination": 11.96, "mean_bond_length_angstrom": 3.036, "formation_energy_ev_per_atom": -0.208, "bulk_modulus_gpa": 127.226, "shear_modulus_gpa": 37.053, "failures": [], "structure_from_the_learned_potential": {"cubic_cell_side_angstrom": 12.535, "positions_angstrom": {"Si": [[0.415, 2.159, 4.831], [4.914, 5.134, 4.965], [8.836, 8.968, 1.032], [1.87, 11.547, 8.904], [0.299, 2.387, 12.375], [0.892, 8.462, 0.425], [5.43, 12.216, 5.355], [8.376, 4.263, 11.438], [10.201, 11.802, 10.681], [7.532, 6.081, 7.814], [11.124, 4.939, 6.867], [7.891, 1.672, 8.062], [9.546, 5.654, 3.061], [12.249, 8.482, 7.19], [9.837, 11.815, 5.44], [5.417, 7.121, 1.374], [3.713, 6.801, 6.398], [8.793, 1.381, 1.433], [7.163, 10.893, 10.187], [2.303, 9.896, 3.991], [4.477, 1.452, 1.611]], "W": [[10.271, 5.966, 11.185], [2.63, 2.153, 3.202], [2.713, 1.603, 5.783], [7.824, 6.518, 10.25], [3.504, 8.337, 10.868], [8.824, 8.058, 3.615], [2.861, 1.297, 8.364], [5.272, 1.504, 7.306], [12.001, 4.967, 9.38], [6.447, 11.711, 7.639], [1.338, 3.147, 10.159], [7.672, 0.833, 5.6], [10.951, 3.266, 10.958], [9.51, 9.151, 5.932], [9.061, 5.622, 5.636], [1.124, 12.445, 3.827], [1.627, 4.894, 2.259], [0.617, 10.542, 2.1], [0.355, 2.673, 2.286], [3.946, 3.176, 9.913], [1.748, 8.158, 5.636], [7.496, 10.546, 5.349]], "Zr": [[0.278, 0.505, 10.469], [12.244, 10.25, 5.015], [4.487, 10.546, 9.423], [2.195, 4.648, 4.784], [0.251, 5.184, 12.387], [10.106, 7.177, 8.208], [5.463, 5.404, 11.725], [2.91, 3.359, 0.11], [11.017, 7.271, 1.402], [7.306, 8.947, 8.271], [10.095, 2.297, 6.18], [8.28, 11.471, 0.182], [11.823, 10.408, 8.963], [10.831, 1.587, 8.859], [0.056, 7.751, 10.363], [6.884, 5.818, 3.365], [6.651, 7.446, 5.66], [2.873, 6.595, 0.51], [2.29, 8.804, 8.316], [4.548, 4.398, 2.236], [5.21, 2.313, 4.412], [6.496, 3.814, 9.38], [6.893, 0.102, 2.892], [10.222, 3.692, 1.084], [3.931, 7.35, 3.646], [9.256, 4.191, 8.731], [3.221, 0.621, 11.069], [6.264, 8.63, 11.655], [8.112, 6.384, 0.676], [5.88, 0.83, 10.028], [0.63, 3.153, 7.324], [6.546, 9.356, 2.607], [9.313, 8.898, 10.772], [7.046, 3.831, 6.314], [2.743, 11.419, 6.358], [3.871, 4.034, 7.269], [8.709, 1.58, 10.954], [6.553, 2.602, 0.337], [11.317, 10.076, 12.457], [10.801, 1.008, 3.56], [4.685, 9.497, 5.932], [0.05, 0.212, 6.797], [9.134, 11.564, 8.066], [3.443, 9.434, 1.291], [11.176, 0.417, 0.598], [11.557, 4.338, 4.14], [5.079, 6.902, 8.873], [9.837, 10.574, 2.934], [5.239, 11.659, 0.12], [1.026, 7.7, 2.996], [1.806, 0.231, 0.958], [11.253, 7.175, 4.973], [1.738, 10.406, 11.336], [3.874, 11.894, 3.249], [8.355, 3.077, 3.639], [2.461, 5.652, 10.097], [1.035, 6.134, 7.352]]}}, "structure_relaxed_by_dft": {"cubic_cell_side_angstrom": 12.523, "positions_angstrom": {"Si": [[0.378, 2.143, 4.852], [4.91, 5.151, 4.968], [8.822, 8.911, 1.002], [1.851, 11.551, 8.861], [0.317, 2.331, 12.399], [0.882, 8.527, 0.446], [5.382, 12.277, 5.377], [8.443, 4.203, 11.416], [10.146, 11.724, 10.659], [7.561, 6.073, 7.787], [11.153, 4.975, 6.823], [7.911, 1.597, 8.056], [9.538, 5.604, 3.025], [12.28, 8.469, 7.17], [9.772, 11.77, 5.409], [5.431, 7.118, 1.387], [3.736, 6.857, 6.41], [8.809, 1.353, 1.404], [7.147, 10.971, 10.199], [2.268, 9.895, 3.953], [4.532, 1.461, 1.64]], "W": [[10.302, 5.97, 11.149], [2.65, 2.179, 3.203], [2.716, 1.617, 5.796], [7.848, 6.483, 10.229], [3.636, 8.386, 10.873], [8.735, 7.98, 3.601], [2.822, 1.342, 8.362], [5.261, 1.527, 7.333], [12.002, 4.995, 9.361], [6.486, 11.728, 7.634], [1.381, 3.151, 10.212], [7.67, 0.862, 5.549], [11.035, 3.251, 10.905], [9.422, 9.058, 5.82], [9.057, 5.565, 5.613], [1.103, 12.424, 3.863], [1.551, 4.87, 2.32], [0.519, 10.601, 2.058], [0.359, 2.615, 2.312], [3.963, 3.32, 9.927], [1.741, 8.18, 5.637], [7.413, 10.53, 5.309]], "Zr": [[0.253, 0.508, 10.427], [12.18, 10.22, 5.013], [4.471, 10.672, 9.352], [2.186, 4.651, 4.862], [0.262, 5.126, 12.399], [10.098, 7.22, 8.195], [5.432, 5.438, 11.705], [2.934, 3.326, 0.136], [11.005, 7.232, 1.367], [7.131, 8.931, 8.341], [10.083, 2.308, 6.153], [8.273, 11.444, 0.223], [11.836, 10.412, 8.941], [10.78, 1.48, 8.828], [0.07, 7.785, 10.404], [6.894, 5.728, 3.381], [6.696, 7.471, 5.665], [2.8, 6.638, 0.556], [2.384, 8.762, 8.356], [4.503, 4.453, 2.21], [5.227, 2.356, 4.368], [6.505, 3.768, 9.346], [6.877, 0.082, 2.902], [10.282, 3.636, 1.091], [3.946, 7.413, 3.682], [9.299, 4.184, 8.691], [3.157, 0.612, 11.008], [6.334, 8.67, 11.66], [8.091, 6.344, 0.647], [5.784, 0.929, 10.07], [0.598, 3.104, 7.375], [6.56, 9.405, 2.561], [9.314, 8.878, 10.728], [7.025, 3.805, 6.314], [2.726, 11.427, 6.32], [3.821, 4.049, 7.261], [8.703, 1.513, 10.95], [6.588, 2.653, 0.376], [11.237, 10.013, 12.457], [10.764, 0.948, 3.518], [4.704, 9.547, 5.921], [12.522, 0.197, 6.776], [9.13, 11.471, 8.027], [3.468, 9.404, 1.231], [11.224, 0.296, 0.636], [11.593, 4.369, 4.087], [5.05, 6.75, 8.849], [9.85, 10.491, 2.918], [5.149, 11.635, 0.095], [1.019, 7.693, 2.976], [1.877, 0.232, 0.978], [11.267, 7.204, 4.923], [1.74, 10.441, 11.307], [3.855, 11.901, 3.248], [8.356, 3.031, 3.635], [2.434, 5.728, 10.213], [1.087, 6.144, 7.429]]}}, "run_times": ["tight r²SCAN relaxation in our DFT code, 6 runs (100 atoms): 42 to 50 s each on 16 vCPUs (AMD EPYC).", "r²SCAN relaxations in our DFT code at a strain of each sign, 20 runs (100 atoms): 51 to 156 s each on 16 vCPUs (AMD EPYC, Intel Xeon)."]}